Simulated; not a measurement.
{"material": "amorphous SiO₂/largely crystalline HfO₂ with an oxide layer of 50% Ga and 50% Mo", "family": "dipole layers between amorphous silica and largely crystalline hafnia", "design": {"dopant": "Ga", "codopant": "Mo", "share": 50}, "added_cations_1e14_per_cm2": {"Ga": 3.63, "Mo": 3.63}, "method": "Learned potentials made this structure. NEP89 quenched the two films, and PET-MAD relaxed them, and then, with every mass set to 25 u, melted the middle of the stack at 5000 K, held it at 3200 K for 4.5 ps, cooled it to 1400 K in 9 ps and then to 100 K, and relaxed it. r²SCAN at 500 eV (PAW, Γ point, dipole correction) then relaxed it for up to 12 steps, towards 0.12 eV/Å. Atoms tagged 0 stayed where the potentials put them, and those tagged 2 moved as one body. The undoped stacks' and crystalline oxides' values were calculated beforehand in the DFT code, with the same PAW files. A threshold shift is the vacuum step of a blank, which is the same stack with a layer of HfO₂, less this stack's.", "check_against_measurements": "This method missed its check: for six elements, differences between mean shifts were 0.32 V off, where 0.25 was allowed and predicting no change gives 0.44. That supports a large change's direction, and not its size. The other quantities are unchecked. No measured shift was compared for Ga. No measured shift was compared for Mo.", "limits": "There is no silicon channel, gate metal or fixed charge, and the layer was put at the interface by hand. The potentials have no explicit long-range electrostatics. PET-MAD's energies favour large dipoles more than r²SCAN's do, so it probably exaggerates differences between layers. The slab's free faces can set its gap. The melt's height is fixed by an assumed volume for each oxide, which the added thickness mostly repeats.", "note": "This is one small glass. Its step scatters from glass to glass by 0.6 to 1.2 V, depending on the layer, so only the mean of many is a prediction. A state's shares are as the DFT code divides it among the atoms, and another division would give other shares.", "zero_of_the_shifts": "The blank only adds HfO₂ to HfO₂, which should shift nothing, yet its vacuum step lies 0.26 ± 0.05 V from that of the stack with no layer, for an unknown cause. So the zero of these shifts is unsure by about that much, and those from the blank were mostly more negative than the measured ones.", "threshold_shift_of_all_cells_V": {"mean": -0.004, "standard_error": 0.075, "cells": 128, "mean_from_the_stack_with_no_layer": 0.261}, "r2SCAN": {"vacuum_step_hafnia_less_silica_eV": -2.079, "slab_gap_eV": 2.444, "highest_filled_state_shares": {"O": 0.94, "Si": 0.0, "Hf": 0.05, "Ga": 0.01, "Mo": 0.0}, "lowest_empty_state_shares": {"O": 0.38, "Si": 0.01, "Hf": 0.03, "Ga": 0.0, "Mo": 0.58}, "threshold_shift_V": 0.135, "largest_force_left_eV_per_angstrom": 0.097, "dopants": {"Ga": {"effective_coordination_number": 4.28, "oxygen_bond_angstrom": 1.884, "share_of_its_oxygens_on_Si": 0.14, "share_of_its_oxygens_on_Hf": 0.5}, "Mo": {"effective_coordination_number": 3.93, "oxygen_bond_angstrom": 1.778, "share_of_its_oxygens_on_Si": 0.12, "share_of_its_oxygens_on_Hf": 0.53}}, "Si_O_Si_bridges": 46, "oxygens_on_one_Si": 4, "O_O_bonds": 0}, "structure_from_the_learned_potentials": {"cell_angstrom": [10.5, 10.5, 30.0], "elements": "O O O O O Si Si O Si Si Si Si O O O O O O Si O O O Si O Si Si O Si Si O O O O O O Si O O O O Si O O O O Si Si Si O O O Si Si Si O O O O O O O Si O O O Si O O Si Si O O Hf Hf O Hf Hf O Hf O O O O O Hf O O O O Hf O O Hf Hf Hf Hf Hf O Hf O O Hf Hf O O O O O O O O Hf O O Hf O Hf O O O O O Hf O O Hf O O O O O Hf O O O O Hf O Hf O O O Hf O O O Ga O Mo O O Mo O O O O O O Mo O O O Ga Mo O Ga Ga O O O", "tags": "11100010101011010011110001001100010111001110101101010011110111000111000021212112221112111112212111112221211122222222222121111112212221112112122211111111111111111111111111", "positions_angstrom": [[7.198, 0.854, 9.758], [1.258, 7.952, 9.861], [9.901, 8.627, 12.75], [3.056, 2.138, 5.499], [9.836, 2.84, 7.791], [6.588, 8.017, 8.748], [9.421, 7.147, 12.317], [6.633, 6.939, 7.544], [2.799, 8.248, 9.517], [5.746, 5.693, 7.056], [6.007, 3.767, 12.683], [9.728, 3.36, 6.237], [8.962, 10.013, 10.873], [2.539, 2.136, 14.271], [7.892, 8.933, 8.594], [2.529, 0.223, 11.224], [4.562, 0.267, 6.666], [6.863, 2.815, 7.731], [6.429, 6.604, 11.725], [2.02, 2.678, 11.799], [6.669, 4.249, 14.044], [6.448, 7.328, 10.242], [1.737, 2.535, 6.332], [1.404, 1.349, 7.408], [3.181, 6.99, 6.912], [0.616, 6.474, 10.091], [0.522, 5.616, 8.74], [4.098, 9.515, 7.532], [9.489, 10.173, 12.427], [3.908, 9.398, 13.145], [2.936, 9.624, 8.684], [5.341, 8.984, 8.422], [10.031, 4.957, 6.362], [0.242, 0.708, 12.315], [1.696, 6.51, 6.51], [1.337, 1.304, 11.294], [3.743, 8.482, 10.806], [2.521, 7.128, 13.165], [3.284, 7.019, 8.546], [5.412, 4.876, 8.417], [3.858, 9.914, 11.603], [0.626, 1.625, 9.88], [6.225, 4.998, 11.602], [1.871, 3.975, 7.101], [4.381, 3.496, 12.802], [6.883, 3.196, 6.137], [1.517, 5.909, 12.801], [2.823, 3.24, 13.084], [3.531, 8.483, 6.41], [2.075, 4.598, 13.542], [0.426, 2.668, 5.376], [3.961, 7.799, 13.456], [5.512, 3.273, 8.532], [0.095, 1.511, 8.364], [9.669, 6.755, 10.747], [7.83, 6.944, 12.509], [1.549, 5.704, 11.18], [10.452, 6.196, 13.183], [6.562, 4.777, 6.007], [5.157, 0.304, 11.277], [6.666, 2.365, 12.097], [8.388, 10.293, 9.383], [9.449, 0.382, 8.266], [4.343, 6.039, 6.331], [8.344, 2.953, 5.529], [6.148, 1.506, 10.816], [5.373, 2.672, 9.996], [5.228, 7.139, 12.707], [0.892, 5.282, 7.202], [4.426, 1.811, 6.29], [4.299, 2.592, 7.713], [5.72, 2.302, 5.441], [7.378, 1.766, 24.194], [0.258, 2.814, 20.527], [2.125, 0.622, 24.613], [0.32, 7.901, 20.486], [3.877, 1.773, 24.193], [5.623, 9.426, 21.0], [9.236, 0.297, 19.232], [2.122, 5.876, 24.621], [0.374, 3.026, 22.614], [9.125, 8.316, 24.562], [5.743, 6.965, 20.283], [9.29, 0.577, 17.121], [4.04, 2.771, 20.568], [5.63, 0.622, 24.616], [5.839, 4.342, 16.905], [4.962, 2.254, 15.272], [8.782, 4.523, 17.006], [7.484, 2.96, 20.478], [9.085, 1.582, 20.926], [0.372, 5.551, 22.806], [3.873, 7.026, 24.191], [2.066, 10.246, 18.885], [9.126, 9.684, 23.084], [5.464, 5.435, 18.985], [7.4, 8.225, 20.466], [5.897, 1.663, 20.48], [9.209, 5.356, 18.976], [1.94, 6.848, 20.994], [9.123, 5.874, 24.624], [0.374, 1.769, 24.194], [5.626, 9.687, 23.088], [5.551, 4.194, 20.959], [5.625, 5.878, 24.62], [2.117, 9.355, 20.808], [9.224, 4.212, 20.878], [0.247, 9.243, 18.888], [7.377, 0.301, 22.796], [5.624, 3.064, 24.568], [9.126, 3.061, 24.576], [2.124, 9.69, 23.084], [2.122, 8.317, 24.557], [0.374, 8.277, 22.604], [7.376, 7.023, 24.193], [0.374, 0.304, 22.798], [9.124, 4.433, 23.101], [7.384, 3.024, 22.615], [5.621, 8.318, 24.563], [2.05, 5.886, 16.72], [3.876, 8.278, 22.604], [0.357, 2.757, 16.334], [2.214, 4.813, 18.309], [0.554, 0.356, 15.065], [3.969, 9.04, 18.936], [5.41, 0.081, 19.298], [2.166, 3.632, 20.821], [7.38, 8.273, 22.606], [3.874, 5.55, 22.808], [5.032, 9.686, 16.717], [3.878, 0.304, 22.8], [5.625, 4.438, 23.098], [2.127, 3.063, 24.568], [2.392, 0.768, 17.068], [0.35, 4.03, 18.859], [8.997, 6.856, 20.468], [0.373, 7.025, 24.19], [8.077, 7.199, 18.133], [3.65, 7.739, 20.568], [9.124, 0.617, 24.614], [9.146, 9.389, 20.93], [7.377, 5.55, 22.807], [2.122, 4.436, 23.097], [3.877, 3.026, 22.611], [3.501, 1.014, 19.733], [3.491, 6.21, 19.14], [9.103, 2.6, 17.098], [7.653, 9.226, 15.886], [4.699, 2.87, 16.808], [7.498, 6.391, 15.472], [4.118, 3.843, 18.843], [1.525, 1.583, 15.723], [10.026, 7.664, 16.075], [0.69, 1.213, 19.382], [2.925, 3.349, 16.795], [2.317, 8.63, 17.187], [7.33, 9.8, 19.086], [8.393, 2.257, 18.771], [8.259, 7.646, 16.391], [4.115, 7.689, 15.098], [5.331, 7.044, 17.49], [0.439, 6.588, 18.728], [1.008, 7.319, 17.105], [4.178, 8.236, 16.851], [7.307, 4.663, 19.249], [7.399, 4.268, 15.686], [8.473, 0.503, 15.402], [5.381, 1.567, 17.828], [8.522, 0.188, 13.605], [7.949, 2.332, 15.677]]}, "structure_after_r2SCAN": {"cell_angstrom": [10.5, 10.5, 30.0], "elements": "O O O O O Si Si O Si Si Si Si O O O O O O Si O O O Si O Si Si O Si Si O O O O O O Si O O O O Si O O O O Si Si Si O O O Si Si Si O O O O O O O Si O O O Si O O Si Si O O Hf Hf O Hf Hf O Hf O O O O O Hf O O O O Hf O O Hf Hf Hf Hf Hf O Hf O O Hf Hf O O O O O O O O Hf O O Hf O Hf O O O O O Hf O O Hf O O O O O Hf O O O O Hf O Hf O O O Hf O O O Ga O Mo O O Mo O O O O O O Mo O O O Ga Mo O Ga Ga O O O", "tags": "11100010101011010011110001001100010111001110101101010011110111000111000021212112221112111112212111112221211122222222222121111112212221112112122211111111111111111111111111", "positions_angstrom": [[7.205, 0.812, 9.745], [1.264, 7.95, 9.87], [10.038, 8.594, 12.678], [3.056, 2.138, 5.499], [9.836, 2.84, 7.791], [6.588, 8.017, 8.748], [9.489, 7.118, 12.301], [6.633, 6.939, 7.544], [2.802, 8.245, 9.511], [5.746, 5.693, 7.056], [6.125, 3.736, 12.613], [9.728, 3.36, 6.237], [9.024, 9.974, 10.826], [2.769, 2.018, 14.106], [7.892, 8.933, 8.594], [2.527, 0.152, 11.231], [4.562, 0.267, 6.666], [6.863, 2.815, 7.731], [6.52, 6.572, 11.686], [2.147, 2.65, 11.696], [6.834, 4.154, 13.965], [6.493, 7.322, 10.23], [1.737, 2.535, 6.332], [1.404, 1.349, 7.408], [3.181, 6.99, 6.912], [0.65, 6.459, 10.088], [0.522, 5.616, 8.74], [4.098, 9.515, 7.532], [9.579, 10.128, 12.354], [3.964, 9.326, 13.127], [2.936, 9.624, 8.684], [5.341, 8.984, 8.422], [10.031, 4.957, 6.362], [0.272, 0.735, 12.284], [1.696, 6.51, 6.51], [1.389, 1.292, 11.259], [3.764, 8.447, 10.79], [2.588, 7.047, 13.207], [3.284, 7.019, 8.546], [5.412, 4.876, 8.417], [3.876, 9.871, 11.595], [0.646, 1.618, 9.869], [6.392, 4.962, 11.539], [1.871, 3.975, 7.101], [4.486, 3.559, 12.747], [6.883, 3.196, 6.137], [1.57, 5.852, 12.787], [2.94, 3.21, 12.988], [3.531, 8.483, 6.41], [2.109, 4.506, 13.486], [0.426, 2.668, 5.376], [4.04, 7.722, 13.402], [5.512, 3.273, 8.532], [0.095, 1.511, 8.364], [9.7, 6.698, 10.741], [7.89, 6.972, 12.498], [1.608, 5.699, 11.163], [10.507, 6.151, 13.173], [6.562, 4.777, 6.007], [5.152, 0.288, 11.261], [6.726, 2.31, 12.05], [8.403, 10.275, 9.365], [9.449, 0.382, 8.266], [4.343, 6.039, 6.331], [8.344, 2.953, 5.529], [6.157, 1.47, 10.787], [5.382, 2.65, 9.989], [5.272, 7.048, 12.626], [0.892, 5.282, 7.202], [4.426, 1.811, 6.29], [4.299, 2.592, 7.713], [5.72, 2.302, 5.441], [7.701, 1.449, 23.982], [0.551, 2.521, 20.304], [2.448, 0.306, 24.402], [0.626, 7.615, 20.278], [4.2, 1.456, 23.982], [5.966, 9.146, 20.777], [9.569, 0.015, 19.041], [2.445, 5.559, 24.41], [0.698, 2.709, 22.403], [9.448, 7.999, 24.351], [6.055, 6.667, 20.095], [9.51, 0.362, 16.938], [4.369, 2.444, 20.354], [5.953, 0.306, 24.405], [6.14, 4.112, 16.74], [5.286, 1.996, 15.066], [9.115, 4.332, 16.84], [7.805, 2.668, 20.293], [9.392, 1.255, 20.759], [0.696, 5.235, 22.595], [4.196, 6.709, 23.98], [2.375, 9.957, 18.683], [9.449, 9.367, 22.873], [5.788, 5.126, 18.805], [7.722, 7.93, 20.246], [6.242, 1.362, 20.224], [9.53, 5.075, 18.803], [2.243, 6.535, 20.778], [9.446, 5.557, 24.413], [0.698, 1.452, 23.983], [5.95, 9.37, 22.877], [5.872, 3.878, 20.763], [5.948, 5.562, 24.409], [2.429, 9.042, 20.596], [9.542, 3.924, 20.705], [0.538, 8.989, 18.687], [7.701, -0.016, 22.585], [5.948, 2.748, 24.357], [9.449, 2.744, 24.365], [2.447, 9.373, 22.873], [2.445, 8.001, 24.346], [0.697, 7.961, 22.393], [7.699, 6.706, 23.982], [0.697, -0.012, 22.587], [9.448, 4.116, 22.89], [7.708, 2.707, 22.404], [5.944, 8.002, 24.352], [2.346, 5.578, 16.532], [4.199, 7.961, 22.394], [0.684, 2.5, 16.198], [2.548, 4.493, 18.104], [0.869, 0.13, 14.882], [4.291, 8.71, 18.78], [5.746, -0.227, 19.046], [2.489, 3.288, 20.604], [7.703, 7.956, 22.395], [4.197, 5.234, 22.597], [5.432, 9.458, 16.728], [4.202, -0.013, 22.589], [5.948, 4.122, 22.887], [2.45, 2.747, 24.357], [2.735, 0.463, 16.856], [0.695, 3.789, 18.684], [9.315, 6.563, 20.301], [0.696, 6.708, 23.979], [8.36, 6.962, 18.0], [3.958, 7.41, 20.381], [9.447, 0.301, 24.403], [9.467, 9.087, 20.728], [7.7, 5.233, 22.596], [2.445, 4.12, 22.886], [4.2, 2.709, 22.4], [3.848, 0.695, 19.497], [3.814, 5.895, 18.938], [9.44, 2.411, 16.909], [7.92, 8.983, 15.755], [5.044, 2.607, 16.61], [7.862, 6.164, 15.321], [4.458, 3.529, 18.652], [1.843, 1.336, 15.556], [10.337, 7.472, 15.946], [1.033, 0.927, 19.181], [3.253, 3.041, 16.629], [2.629, 8.329, 17.08], [7.676, 9.528, 18.88], [8.93, 2.098, 18.646], [8.574, 7.431, 16.263], [4.355, 7.594, 15.017], [5.658, 6.768, 17.316], [0.717, 6.342, 18.531], [1.329, 7.024, 16.914], [4.523, 8.012, 16.784], [7.625, 4.371, 19.072], [7.7, 4.108, 15.535], [8.614, 0.32, 15.302], [5.781, 1.348, 17.634], [8.572, 0.079, 13.521], [8.211, 2.186, 15.544]]}, "run_times": ["melt and quench of 2 cells with the learned potential PET-MAD, 64 runs (170 atoms): 2,516 to 6,238 s each on 4 vCPUs (AMD EPYC, Intel Xeon).", "r²SCAN relaxation, 128 runs (170 atoms): 104 to 777 s each on 16 vCPUs (AMD EPYC, Intel Xeon).", "HSE06 single point, 4 runs (170 atoms): 717 to 987 s each on 16 vCPUs (AMD EPYC, Intel Xeon)."]}